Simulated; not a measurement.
{"material": "amorphous Si₄₇Na₂₈B₂₅ oxide", "nominal_atomic_percent": {"B": 10.18, "Na": 11.41, "O": 59.27, "Si": 19.14}, "how_its_cells_were_made": "The learned potential PET-MAD-S 1.6 cooled 6 melts of about 102 atoms (starting temperature 4000 to 4400 K) at 110 to 120 K/ps, with its pressure corrected to DFT's, to 45% of their starting temperature, and then to 300 K in a few ps. VASP, in r²SCAN+rVV10 without spin, then relaxed each glass's atoms and volume at 0 K. Springs kept the hot anions from pairing. So fast a quench leaves more disorder than a real glass has, and the composition may really crystallise or unmix.", "caution": "Some of these results are doubtful; see the notes after them.", "cell": "Number 3 of 6. One cell's values scatter about the glass's.", "atoms_in_the_cell": {"B": 10, "Na": 12, "O": 61, "Si": 20}, "structure": {"method": "A learned potential's quench, last relaxed in r²SCAN+rVV10 by our DFT code.", "cubic_cell_side_angstrom": 11.137, "positions_angstrom": {"B": [[5.03, 4.84, 5.6], [3.14, 7.94, 9.63], [0.7, 1.4, 7.98], [4.79, 5.62, 1.56], [6.89, 4.75, 2.59], [10.72, 10.67, 0.58], [10.24, 11.06, 5.02], [5.99, 2.69, 6.07], [8.57, 4.57, 9.11], [2.1, 10.92, 0.42]], "Na": [[9.58, 1.66, 10.16], [3.03, 2.01, 5.53], [3.34, 7.07, 7.06], [3.96, 0.85, 2.32], [4.91, 7.35, 4.05], [6.99, 7.32, 1.39], [10.19, 5.24, 3.56], [6.29, 6.82, 7.77], [0.84, 9.56, 8.43], [8.3, 4.5, 6.14], [1.83, 4.07, 8.63], [9.54, 5.36, 0.61]], "O": [[1.71, 5.36, 6.38], [6.14, 4.02, 5.57], [5.36, 5.65, 0.28], [1.4, 2.21, 7.31], [2.95, 5.15, 10.52], [10.71, 0.25, 3.77], [7.95, 5.24, 8.26], [6.24, 0.79, 2.91], [6.56, 3.39, 2.63], [6.38, 2.53, 9.58], [4.31, 0.3, 9.28], [2.25, 1.0, 10.91], [3.46, 5.7, 1.75], [2.94, 8.04, 11.05], [10.62, 9.88, 5.59], [1.4, 4.29, 3.97], [0.65, 5.78, 10.83], [4.34, 7.13, 9.34], [5.85, 9.63, 8.28], [7.47, 1.8, 0.76], [1.64, 3.88, 1.31], [3.79, 10.86, 6.86], [8.67, 1.72, 3.04], [2.59, 6.59, 4.26], [4.92, 1.43, 0.29], [5.31, 1.82, 5.12], [2.05, 9.73, 5.27], [3.7, 2.74, 9.48], [2.35, 1.95, 3.15], [5.7, 5.57, 2.6], [4.41, 8.55, 5.85], [10.96, 2.78, 2.74], [6.98, 0.02, 10.17], [9.74, 9.97, 11.13], [0.66, 7.76, 6.49], [0.9, 10.29, 0.49], [3.25, 10.38, 0.9], [8.1, 5.25, 2.53], [6.97, 10.94, 5.3], [0.02, 0.6, 8.69], [9.21, 3.88, 9.97], [10.7, 8.03, 9.64], [7.35, 2.19, 6.4], [5.12, 8.48, 1.56], [10.38, 0.72, 1.22], [0.03, 5.84, 8.25], [9.42, 0.76, 5.7], [1.12, 6.36, 1.96], [1.97, 7.28, 9.02], [3.78, 4.28, 5.13], [4.4, 10.71, 4.3], [5.1, 4.79, 8.94], [8.81, 7.42, 0.25], [3.22, 9.19, 8.85], [7.99, 11.12, 7.76], [10.22, 5.65, 5.73], [8.23, 8.99, 9.28], [0.49, 8.06, 3.86], [5.08, 6.07, 6.03], [2.68, 8.49, 2.5], [5.11, 2.7, 7.26]], "Si": [[7.92, 0.69, 6.31], [9.33, 8.52, 10.42], [3.67, 9.87, 5.53], [4.31, 10.2, 8.26], [5.13, 3.19, 8.75], [1.74, 7.34, 3.07], [5.76, 0.46, 4.45], [6.42, 1.41, 10.75], [2.41, 5.1, 4.91], [0.69, 8.84, 5.26], [10.2, 1.37, 2.7], [0.55, 6.73, 9.53], [3.63, 8.77, 1.2], [1.99, 5.41, 0.8], [3.71, 1.36, 10.31], [0.24, 6.14, 6.65], [7.25, 10.21, 8.87], [4.41, 5.7, 10.1], [7.23, 1.97, 2.36], [1.44, 3.16, 2.76]]}}, "density": {"method": "The volume that VASP's r²SCAN+rVV10 gave after the learned potential's quench.", "known_error": "It was 4% from the measured density (root mean square) in 45 oxide glasses and dense films.", "g_per_cm3": 2.31}, "thermal_conductivity": {"method": "Calculated by the harmonic theory of Allen and Feldman, in r²SCAN+rVV10 without spin, by our plane-wave PAW DFT code. That relaxed the cell's atoms again at its volume, to 0.003 eV/Å, and found its force constants by perturbation theory, at 500 eV and Γ. They were interpolated to 4×4×4 wavevectors, with the long-ranged forces of the Born charges. A mode's diffusivity sums its couplings to the others by the heat flux, and we gave that sum's delta function a Gaussian's standard deviation of 1.4 meV, which is four spacings of the lower half of the modes. The modes have Bose–Einstein statistics, and the structure is frozen at every temperature. Anharmonicity, the long free paths of sound waves, any electrons' heat and a film's interfaces are left out.", "known_error": "It usually reads low, and it failed its check on films. For about 55 bulk oxide glasses at room temperature, it gave a median 0.8 of the measured value, and 0.65 to 1.1 for eight in ten. About a quarter of those were measured as diffusivities, which we multiplied by our own heat capacities. For 19 oxide and nitride films the median was 0.8 too, but that range was 0.5 to 1.6, and it predicted the changes between one laboratory's films no better than assuming none. In–Zn and In–Ga–Zn oxides read 0.45 to 0.75, and no oxide of Hf or Zr could be checked. Other temperatures are nearly unchecked, and the cold values can be much lower still, as Si₃N₄'s was at 100 K.", "at_300_k_w_per_m_k": 0.76, "along_x_y_and_z_at_300_k_w_per_m_k": [0.724, 0.727, 0.83], "by_temperature_w_per_m_k": {"100 K": 0.404, "150 K": 0.546, "200 K": 0.642, "250 K": 0.71, "300 K": 0.76, "400 K": 0.83, "500 K": 0.874, "600 K": 0.904}}, "dielectric_response": {"method": "Perturbation theory in r²SCAN+rVV10 by our DFT code, on a shifted 2×2×2 mesh, with the ions' part from the harmonic modes at Γ. One soft mode can dominate that part in a cell.", "known_error": "These weren't themselves checked against measurements. In 356 oxide cells both constants were a median 2% above those of a method in VASP, whose static constant erred by about 25% against measured oxides. That one was 1.6 to 1.8 times too high for five of nine films with much La or Zr, and only 0.4 to 0.6 of the four highest measured constants, those of Nb₂O₅, SrTa₂O₆, LaLuO₃ and a bismuth borate.", "electronic_dielectric_constant": 2.22, "static_dielectric_constant": 5.46, "mean_born_charges_e": {"B": 2.04, "Na": 1.09, "O": -1.57, "Si": 3.13}}, "notes_on_the_results": {"caution": ["In this cell, as last relaxed in r²SCAN+rVV10 by our DFT code, boron has only two neighbours within 2 Å at 2 of 10 sites. The learned potential's fast quench often leaves such atoms, which a real glass needn't have. In r²SCAN+rVV10, cells with them typically have a harmonic mode at 1,800 to 2,100 cm⁻¹, which cells without them lack."]}, "run_times": ["r²SCAN+rVV10 relaxation, perturbation theory with a field and Allen–Feldman sums in our DFT code (103 atoms): 302 s on 16 vCPUs (AMD EPYC)."]}